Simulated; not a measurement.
{"formula": "Pt2SbAs", "space_group": "P3m1", "property": "relaxed structure and formation energy", "method": {"name": "r²SCAN", "program": "our DFT code", "known_error": "On compounds other than oxides and halides in our tests, it missed measured formation enthalpies by 0.06 eV per atom and volumes by 1.6% on average. Its competing phases and elements may have used any of our builds. Put on one zero, their energies agreed within 0.13 meV per atom in nine of ten, but about one magnetic run in fifty ended in another state."}, "notes": ["A learned potential took the relaxation's first steps, and DFT finished it. No distortion of lower symmetry was looked for, except any that an order of spins or orbitals brings, so the crystal may be unstable against one.", "The values with spin–orbit coupling rest on a further run, with no atom moved. All the others leave it out. In our tests on six compounds, our DFT code and VASP differed by 0.01 eV per atom on average in the coupling's effect on the formation energy.", "The hull is built from a list of measured and predicted phases of these elements, in the same method. Most of those were relaxed by a learned potential and then loosely by DFT, which in a few left the potential's cell as it was.", "In our tests the cohesive energies of 22 transition metals missed by 0.4 eV per atom on average, and a compound carries its elements' errors in proportion.", "The states at the Fermi level are averaged over about 0.1 eV.", "A label such as Pt1 counts that element's sites, in the structure's order.", "The formation energy is relative to fcc Pt, rhombohedral Sb and black As (not its usual form).", "Our list of phases has no other structure of this formula, so none was compared."], "values": {"formation_energy_eV_per_atom": -0.369, "energy_above_hull_meV_per_atom": 95, "cohesive_energy_eV_per_atom": 4.56, "band_gap_eV": 0.0, "states_at_fermi_level_per_eV_per_atom": 0.37, "unenhanced_sommerfeld_coefficient_mJ_per_K2_per_mol_of_atoms": 0.88, "density_g_per_cm3": 11.36, "volume_Å3_per_atom": 21.45, "magnetic_order": "none", "formation_energy_with_spin_orbit_eV_per_atom": -0.344, "band_gap_with_spin_orbit_eV": 0.0, "states_at_fermi_level_with_spin_orbit_per_eV_per_atom": 0.39, "dimensions_of_bonding": 3, "is_polar": true, "nearest_neighbours_Å": {"Pt–As": 2.44, "Pt–Sb": 2.57}, "neighbours": {"Pt1": "3 As at 2.44 Å and 3 Pt at 2.78 Å", "Pt2": "3 Sb at 2.57 Å and 3 Pt at 2.78 Å", "Sb": "3 Pt at 2.57 Å and 1 As at 2.72 Å [1 more As at 3.59 Å]", "As": "3 Pt at 2.44 Å and 1 Sb at 2.72 Å"}, "shortest_distances_of_other_pairs_Å": {"Sb–Sb": 3.96}, "lowest_mixture_of_other_formulas": [{"formula": "Pt3Sb2", "space_group": "R32", "share_of_atoms": 0.625, "formation_energy_eV_per_atom": -0.387, "structure_is_from": "our own calculations"}, {"formula": "PtAs2", "space_group": "Pa-3", "share_of_atoms": 0.375, "formation_energy_eV_per_atom": -0.592, "structure_is_from": "the Materials Project"}], "energy_above_that_mixture_meV_per_atom": 95}, "structure": {"cell": {"a": 3.961, "c": 6.316}, "sites": [["Pt", "1a", 0, 0, 0], ["Pt", "1b", "1/3", "2/3", 0.2501], ["Sb", "1c", "2/3", "1/3", 0.4361], ["As", "1c", "2/3", "1/3", 0.8672]], "relaxed_in": "r²SCAN", "before_relaxation": {"source": "a calculated one from the Alexandria database", "space_group": "P3m1", "cell": {"a": 4.002, "c": 6.36}, "sites": [["Pt", "1a", 0, 0, 0], ["Pt", "1b", "1/3", "2/3", 0.248], ["Sb", "1c", "2/3", "1/3", 0.4328], ["As", "1c", "2/3", "1/3", 0.8675]]}}, "notes_on_the_results": {"notes": ["Through its 3 As, Pt1 shares corners with 6 Pt (Pt–As–Pt 109°). That count leaves out Sb.", "No lower state came from starting with parallel spins."]}, "run_times": {"relaxation_and_ground_state": ["The learned potential PET-MAD, first guess at the structure, which DFT may not use (4 atoms): 15 s on 4 vCPUs (AMD EPYC).", "Our DFT code, r²SCAN single point, 4 runs (4 atoms): from 6 s (144 k-points, spin-polarised) to 9 s (450 k-points, spin-polarised, light settings) on 4 vCPUs (AMD EPYC), summing to 29 s.", "Our DFT code, r²SCAN relaxation (4 atoms, 450 k-points, 6 steps): 15 s on 4 vCPUs (AMD EPYC).", "Our DFT code, r²SCAN relaxation (4 atoms, 3,087 k-points, 5 steps): 18 s on 16 vCPUs (AMD EPYC).", "Our DFT code, r²SCAN single point with band energies (4 atoms, 700 k-points, bands at 323 k-points): 18 s on 4 vCPUs (AMD EPYC).", "Our DFT code, r²SCAN single point with density of states (4 atoms, 2,025 k-points): 23 s on 4 vCPUs (AMD EPYC).", "Our DFT code, r²SCAN+SOC single point with density of states (4 atoms, 2,025 k-points): 21 s on 16 vCPUs (AMD EPYC).", "Together these used 17 vCPU-minutes."]}}